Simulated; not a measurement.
{"step": "Si3H8* → SiH3SiH2SiH2* + H*", "covered_by": "O*, 12 in the cell, or 12.3 a nm²", "face": "CsCl-type RuSi(110)", "about": "Part of a network of reactions for the thermal atomic layer deposition of RuSi on itself. The slab was cut from the crystal at rev-vdW-DF2's lattice (a = 2.931 Å), and is 6.3 Å thick, with its lowest 50% of atoms held and Ru and Si outermost. In rev-vdW-DF2 it had the lowest surface energy of 8 endings of 5 low-index faces that aren't polar, each in its smallest cell, at chemical potentials midway between those of the film's equilibria with its two neighbouring solids. In rev-vdW-DF2's tests of this slab with Cl, CO and an adatom, a finer k-mesh than the energies' moved an energy of adsorption by up to 0.03 eV (1.5%), a wider cell (where the site was the same) by 0.02 eV (1.1%), and more held layers by 0.04 eV (2.2%), where the percentages are of those energies' mean size. The film is taken to be this form of the crystal, though it may grow in another, or be amorphous.", "method": "Plane-wave PAW DFT in our DFT code. rev-vdW-DF2 made the structures and vibrations, from starts that learned potentials proposed, and r²SCAN+rVV10, optB88-vdW and RPBE are single points on those structures. optB88-vdW is close kin to rev-vdW-DF2, so their agreement shows little. RPBE has no dispersion, so it binds large fragments too weakly, to the slab and to each other. A star marks what is adsorbed. Energies are electronic, with no zero-point energy unless they say so. PET-MAD ran with D3 dispersion. The slab is Ru32Si32, with its lowest 32 atoms held, in a cell of 0.97 nm² by 25 Å, with a dipole correction. Its k-mesh is 2×2 shifted for structures and 3×3 for energies, which are extrapolated from a Gaussian smearing of 0.2 eV. Each energy had a search for lower electronic states. rev-vdW-DF2's also tested for a magnet, and the other methods have spin only where it found one. In a bond or a structure the slab's atoms are marked (s) and the layer's (l), and z is from the slab's highest atom under the layer alone. Atoms count as bonded within 1.22 times the sum of their covalent radii plus 0.1 Å, and hollows of different stacking aren't told apart. Wavenumbers are with the slab held still, so by the reduced mass the stretch of a bond to one of its atoms is too low, by up to about half where that atom is much the lighter. The layer is held still too, so the stretch of a heavy atom's bond to one of its light atoms can be several times too low. The layer's copies are spectators, and whatever the equation names is added to them. Every structure has that same count, which stay whole on the slab but are arranged anew, and its energy is taken against the layer alone, as its own search arranged it, which needn't be the lowest way. What is added can squeeze the spectators into the rest of a small cell, which can cost more than on a wide face at this coverage. Only a metal atom that is added, bare or in a complex, may bond to spectators, and not if one of its ligands is their like. Any other bond to one counts as another species, and so as another step. Whether such a layer would form, or last at a process's temperature, isn't tested here. Each reactant and product is at its lowest found, in a cell of its own with the whole layer. But Si3H8* was sought by landing the free molecule, so a lower form may lie behind a barrier. A path may pass through such a form, and the values still count from the given one.", "the_layer_alone_in_rev-vdW-DF2": {"copies_by_their_bonds": {"O to 2 Si": 6, "O to 2 Ru and 1 Si": 4, "O to 1 Ru and 2 Si": 2}, "it_rebuilds_the_face": "It moves atoms of the slab by up to about 1.5 Å."}, "search": "The learned potential PET-MAD began 18 scans and 40 guesses with the bonds half made, tried tops in 96 further arrangements of the spectators, and refined the lowest. A further search put DFT's top on the clean face among the spectators. DFT tried only the lowest few paths, and a lower one may exist. Moves between sites, of the spectators too, are taken to be faster than the step.", "known_errors": ["Against 15 barriers of small molecules on Ru, Rh, Ir and NiAl, derived from measurements (three are those of functionals that match molecular beams, one of them RPBE), the mean absolute error was 0.41 eV (46% of the mean size) in rev-vdW-DF2, 0.50 (55%) in r²SCAN+rVV10, 0.35 (39%) in optB88-vdW and 0.16 (18%) in RPBE. On average rev-vdW-DF2 put the 7 from the gas 0.56 eV (77%) too low, the 5 splittings on the surface 0.29 eV (31%) too low and the 3 recombinations 0.28 eV (22%) too high. In rev-vdW-DF2, 29 differences between them of over 0.2 eV (0.87 on average) were 58% off, and 86% had the right sign. So rev-vdW-DF2 missed our pass mark (0.2 eV and 25%, with differences under 50% off and 85% right in sign). RPBE met it. Trends between faces are barely tested. No measured case had a halogen, a precursor or a large ligand, or was on Mo or a silicide.", "That check is of clean faces. Among spectators only two values were checked, water's binding among O on Ru and CO's barrier to burning among O on Rh (with 0.44 of a layer, against the measured 0.5), and the mean absolute error was 0.18 eV (20% of the mean size) in rev-vdW-DF2, 0.33 (37%) in r²SCAN+rVV10, 0.18 (21%) in optB88-vdW and 0.27 (30%) in RPBE. These are too few for a pass.", "A lower arrangement may exist. A fragment that is no step's reactant has seldom had such a start.", "Of 161 random states and tops on covered faces, a search twice as long from another seed found one lower by over 0.1 eV for 29 (18%), by 1.12 eV at most, and only a higher one for 25. It found one for 1 of the 2 that had none.", "In 14 random cases with no spin in the narrower cells, VASP's r²SCAN+rVV10 gave the saddles' heights over their two ends within 0.008 eV of this program's on average (1.0% of their mean size), and 0.04 eV at worst."], "outcome": "The top is a saddle that was converged on DFT's forces, with a negative curvature along its mode. DFT relaxations from its two sides gave the structures before and after it. Those could stop at 0.05 eV/Å, so either may be a shelf and no true minimum.", "top_above_the_reactants_eV": {"covered": {"rev-vdW-DF2": 0.71, "r²SCAN+rVV10": 0.71, "optB88-vdW": 0.79, "RPBE": 0.95, "range": "0.24 eV, 30% of their mean size (0.08 eV without RPBE)"}, "clean": {"r²SCAN+rVV10": 0.78, "optB88-vdW": 0.65, "RPBE": 0.78}}, "top_above_the_free_molecule_eV": {"covered": {"rev-vdW-DF2": 0.09, "r²SCAN+rVV10": 0.09, "optB88-vdW": 0.01, "RPBE": 1.45, "range": "1.44 eV, 351% of their mean size (0.08 eV without RPBE)", "signs": "too near zero to tell"}, "clean": {"rev-vdW-DF2": -3.13, "r²SCAN+rVV10": -3.46, "optB88-vdW": -2.83, "RPBE": -1.58}}, "top_above_the_products_eV": {"covered": {"rev-vdW-DF2": 0.65, "r²SCAN+rVV10": 0.76, "optB88-vdW": 0.5, "RPBE": 0.76, "range": "0.26 eV, 39% of their mean size (0.26 eV without RPBE)"}, "clean": {"r²SCAN+rVV10": 0.56, "optB88-vdW": 0.49, "RPBE": 0.63}}, "reaction_energy_eV": {"covered": {"rev-vdW-DF2": 0.07, "r²SCAN+rVV10": -0.05, "optB88-vdW": 0.29, "RPBE": 0.19, "range": "0.34 eV, 227% of their mean size (0.34 eV without RPBE)", "signs": "differ"}}, "rise_of_the_top_from_the_clean_face_eV": {"r²SCAN+rVV10": 3.55, "optB88-vdW": 2.84, "RPBE": 3.03, "signs": "agree"}, "rates": {"about": "By transition-state theory, at kT/h over the highest in free energy of the top and the two sides, with no tunnelling, diffusion or count of equivalent paths. Where two fragments meet, a constant is per site, and is to be multiplied by both coverages. The adsorbate's atoms vibrate harmonically on a rigid slab, with imaginary modes and those under 50 cm⁻¹ raised to that, which understates the entropy of what is loosely bound. They leave out the layer's own vibrations and the entropy of its arrangements.", "°C": [200, 300, 400], "forward": {"rev-vdW-DF2_zero_point_change_to_the_top_eV": -0.02, "rev-vdW-DF2_prefactor_over_the_top_at_300_°C_per_s": "3.1e+11", "log10_rate_constant_per_s": {"rev-vdW-DF2": [4.2, 5.4, 6.3], "r²SCAN+rVV10": [4.2, 5.5, 6.4], "optB88-vdW": [3.3, 4.7, 5.7], "RPBE": [1.6, 3.3, 4.5], "range": [2.6, 2.2, 1.9], "range_without_RPBE": [0.9, 0.8, 0.7]}}, "backward": {"rev-vdW-DF2_zero_point_change_to_the_top_eV": -0.05, "rev-vdW-DF2_prefactor_over_the_top_at_300_°C_per_s": "6.1e+12", "log10_rate_constant_per_s": {"rev-vdW-DF2": [6.4, 7.6, 8.4], "r²SCAN+rVV10": [5.2, 6.6, 7.6], "optB88-vdW": [7.9, 8.8, 9.5], "RPBE": [5.2, 6.5, 7.5], "range": [2.7, 2.3, 2.0], "range_without_RPBE": [2.7, 2.2, 1.9]}}, "from_the_gas": {"about": "Of an ideal gas that is trapped at every collision, and then either leaves or takes this step, on 15 sites a nm². It assumes a free way to where the path begins, which may be a ready hole in the layer, so the real chance may be orders of magnitude lower.", "collisions_per_site_and_s_at_10_Pa": [8400.0, 7600.0, 7000.0], "log10_chance_per_collision_if_the_way_in_is_free": {"rev-vdW-DF2": [-6.5, -6.2, -6.0], "r²SCAN+rVV10": [-6.5, -6.2, -6.0], "optB88-vdW": [-5.7, -5.6, -5.5], "RPBE": [-21.0, -18.2, -16.2], "range": [15.3, 12.6, 10.7], "range_without_RPBE": [0.8, 0.6, 0.5]}}}, "in_rev-vdW-DF2": {"apart": {"Si3H8*": "H to 1 Ru", "H*": "H to 2 Ru", "SiH3SiH2SiH2*": "Si to 2 Ru and 2 Si; H to 1 Ru"}, "along_the_path": {"before": {"eV_against_the_top_on_the_structures_mesh": -0.67, "parting_Si1–H3_Å": 1.49, "bonded": "H to 1 Ru"}, "top": {"eV_against_the_top_on_the_structures_mesh": 0.0, "parting_Si1–H3_Å": 1.69, "bonded": "Si to 1 Ru; H to 1 Ru (×2)"}, "after": {"eV_against_the_top_on_the_structures_mesh": -0.22, "parting_Si1–H3_Å": 2.29, "bonded": "Si to 1 Ru; H to 1 Ru and 1 Si; H to 1 Ru"}}, "at_the_top": {"bonds_to_the_slab_Å": {"Si1–Ru(s)": [2.76], "H3–Ru(s)": [1.72], "H7–Ru(s)": [1.9]}, "own_bonds_Å": {"Si1–H2": 1.49, "Si1–H3": 1.69, "Si1–H4": 1.5, "Si1–Si5": 2.35, "Si5–H6": 1.49, "Si5–H7": 1.58, "Si5–Si8": 2.35, "Si8–H9": 1.49, "Si8–H10": 1.49, "Si8–H11": 1.49}, "bader_charge_e": 0.17, "bader_charges_e": {"Si1": 1.73, "Si5": 1.04, "Si8": 2.1}, "work_function_eV": {"the_layer_alone": 5.62, "with_it": 4.94}, "wavenumbers_cm-1": "150i 37 65 97 110 117 133 161 345 371 416 443 484 489 556 589 644 682 735 793 829 877 903 908 915 1477 1657 2116 2152 2154 2173 2184 2192", "to_the_nearest_spectators_Å": ["H2–O(l) 2.47", "H3–O(l) 2.81", "H7–O(l) 2.82"], "structure_Å": "Si1 0.00 0.00 1.46; H2 1.01 -0.80 2.19; H3 -0.67 -0.58 0.02; H4 -1.35 -0.21 2.08; Si5 0.51 2.29 1.58; H6 1.96 2.47 1.26; H7 -0.30 3.05 0.47; Si8 -0.17 3.40 3.54; H9 -0.02 4.87 3.33; H10 0.71 2.95 4.66; H11 -1.58 3.04 3.83; Ru(s) 0.62 -0.95 -1.05; Ru(s) -0.80 3.49 -1.31; O(l) 2.56 -2.52 1.32; O(l) -2.52 -2.69 0.11; O(l) -0.93 5.51 -0.76"}}, "notes": ["Si3H8* is bound differently on the clean face (Si to 2 Ru (×3); H to 1 Ru (×2)), so the two faces' values are of unlike states.", "In RPBE the reactant lies above the free molecule at this structure, so barriers and rates from that state mean little there."], "doubts": ["The barrier to getting through the layer from the gas has no estimate here, and may be what limits this step.", "Some of these results are doubtful; see the notes after them."], "notes_on_the_results": {"doubts": ["Si3H8*, with the layer, moves an atom of the slab by about 1.97 Å, so it doesn't simply lie on the face as that was cut.", "In rev-vdW-DF2 1 of 7 starts of Si3H8* didn't stay as they were. The lowest of those moved an atom of the surface by 2.2 Å, 3.18 eV above the given state.", "On PET-MAD 37 of 112 starts of Si3H8* broke up, so it may split where it reaches the slab, as most of those starts put it in a ready hole in the layer. Its state is only the lowest that stayed whole.", "On PET-MAD 82 of 112 starts of Si3H8* on the clean face broke up, so it may split as it lands. Its state is only the lowest that stayed whole.", "H*, with the layer, moves an atom of the slab by about 1.58 Å, so it doesn't simply lie on the face as that was cut.", "In rev-vdW-DF2 2 of 4 starts of H* didn't stay as they were. The lowest of those moved an atom of the surface by 2.2 Å, 0.19 eV above the given state.", "SiH3SiH2SiH2*, with the layer, moves an atom of the slab by about 2.11 Å, so it doesn't simply lie on the face as that was cut.", "The top, with the layer, moves an atom of the slab by about 2.09 Å, so it doesn't simply lie on the face as that was cut.", "The top is taken against the reactant's rearranged layer too.", "The clean face's top moves an atom of the slab by 0.83 Å, so it doesn't simply lie on the face as that was cut."]}, "run_times": ["a search for a fragment's layers with the learned potential PET-MAD (84 atoms): 2,364 s on 16 vCPUs (AMD EPYC).", "anneals by molecular dynamics, and relaxations with a learned potential, and not DFT (76 atoms): 105 s on one shared H100.", "relaxations with a learned potential, and not DFT (76 atoms): 3 s on one shared H100.", "rev-vdW-DF2 relaxation of a slab in our DFT code, 4 runs (76 atoms): 62 to 119 s each on 16 vCPUs (AMD EPYC).", "rev-vdW-DF2 single point on a slab in our DFT code, with a search for lower electronic states, 6 runs (76 to 87 atoms): 17 to 358 s each on 16 vCPUs (AMD EPYC, Intel Xeon).", "a search for a fragment's poses with the learned potential PET-MAD (75 atoms): 944 s on 16 vCPUs (AMD EPYC).", "a search for a step's saddles with the learned potential PET-MAD, 3 runs (75 to 87 atoms): 584 to 1,975 s each on 16 vCPUs (AMD EPYC, Intel Xeon).", "a search for a fragment's poses among spectators with the learned potential PET-MAD (87 atoms): 795 s on 16 vCPUs (Intel Xeon).", "rev-vdW-DF2 search for a saddle and its ends in our DFT code, with the learned potential PET-MAD choosing the steps (87 atoms): 1,134 s on 16 vCPUs (Intel Xeon).", "r²SCAN+rVV10 single point on a slab in our DFT code, with a search for lower electronic states, 3 runs (76 to 87 atoms): 89 to 283 s each on 16 vCPUs (AMD EPYC, Intel Xeon).", "optB88-vdW single point on a slab in our DFT code, with a search for lower electronic states, 3 runs (76 to 87 atoms): 49 to 72 s each on 16 vCPUs (Intel Xeon).", "RPBE single point on a slab in our DFT code, with a search for lower electronic states, 3 runs (76 to 87 atoms): 26 to 43 s each on 16 vCPUs (AMD EPYC).", "rev-vdW-DF2 force constants of an adsorbate by finite differences in our DFT code, 2 runs (87 atoms): 342 to 426 s each on 16 vCPUs (AMD EPYC, Intel Xeon)."]}